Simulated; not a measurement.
{"material": "amorphous SiO₂/largely crystalline HfO₂ with an oxide layer of 75% Sr and 25% Zr", "family": "dipole layers between amorphous silica and largely crystalline hafnia", "design": {"dopant": "Sr", "codopant": "Zr", "share": 25}, "added_cations_1e14_per_cm2": {"Sr": 5.44, "Zr": 1.81}, "method": "Learned potentials made this structure. NEP89 quenched the two films, and PET-MAD relaxed them, and then, with every mass set to 25 u, melted the middle of the stack at 5000 K, held it at 3200 K for 4.5 ps, cooled it to 1400 K in 9 ps and then to 100 K, and relaxed it. r²SCAN at 500 eV (PAW, Γ point, dipole correction) then relaxed it for up to 12 steps, towards 0.12 eV/Å. Atoms tagged 0 stayed where the potentials put them, and those tagged 2 moved as one body. The undoped stacks' and crystalline oxides' values were calculated beforehand in the DFT code, with the same PAW files. A threshold shift is the vacuum step of a blank, which is the same stack with a layer of HfO₂, less this stack's.", "check_against_measurements": "This method missed its check: for six elements, differences between mean shifts were 0.32 V off, where 0.25 was allowed and predicting no change gives 0.44. That supports a large change's direction, and not its size. The other quantities are unchecked. Measured with Sr alone, in other stacks: the most negative of five caps of unknown dose (Kirsch et al., Applied Physics Letters, 2008), whose shifts were 0.25 to 0.6 V in size (Sivasubramani et al., VLSI Symposium 2007). No measured shift was compared for Zr.", "limits": "There is no silicon channel, gate metal or fixed charge, and the layer was put at the interface by hand. The potentials have no explicit long-range electrostatics. PET-MAD's energies favour large dipoles more than r²SCAN's do, so it probably exaggerates differences between layers. The slab's free faces can set its gap. The melt's height is fixed by an assumed volume for each oxide, which the added thickness mostly repeats.", "note": "This is one small glass. Its step scatters from glass to glass by 0.6 to 1.2 V, depending on the layer, so only the mean of many is a prediction. A state's shares are as the DFT code divides it among the atoms, and another division would give other shares.", "zero_of_the_shifts": "The blank only adds HfO₂ to HfO₂, which should shift nothing, yet its vacuum step lies 0.26 ± 0.05 V from that of the stack with no layer, for an unknown cause. So the zero of these shifts is unsure by about that much, and those from the blank were mostly more negative than the measured ones.", "threshold_shift_of_all_cells_V": {"mean": -1.057, "standard_error": 0.075, "cells": 128, "mean_from_the_stack_with_no_layer": -0.793}, "r2SCAN": {"vacuum_step_hafnia_less_silica_eV": -1.126, "slab_gap_eV": 3.511, "highest_filled_state_shares": {"Si": 0.03, "O": 0.95, "Hf": 0.0, "Sr": 0.02, "Zr": 0.0}, "lowest_empty_state_shares": {"Si": 0.0, "O": 0.41, "Hf": 0.58, "Sr": 0.01, "Zr": 0.0}, "threshold_shift_V": -0.4, "largest_force_left_eV_per_angstrom": 0.095, "dopants": {"Sr": {"effective_coordination_number": 5.15, "oxygen_bond_angstrom": 2.51, "share_of_its_oxygens_on_Si": 0.59, "share_of_its_oxygens_on_Hf": 0.48}, "Zr": {"effective_coordination_number": 4.78, "oxygen_bond_angstrom": 2.047, "share_of_its_oxygens_on_Si": 0.44, "share_of_its_oxygens_on_Hf": 0.56}}, "Si_O_Si_bridges": 42, "oxygens_on_one_Si": 13, "O_O_bonds": 0}, "structure_from_the_learned_potentials": {"cell_angstrom": [10.5, 10.5, 29.0], "elements": "Si Si O O Si O Si O Si Si O O O O O O Si O O Si O O Si O O O O O Si O O O O Si O O Si Si O O Si O Si Si O O Si Si O O O O O O Si O O O O O O O Si O O Si O Si Si O O Si O O O Hf Hf O Hf Hf O Hf Hf O O O O O O Hf O O O O O O O O O Hf Hf O O O Hf Hf O O O Hf O O O O Hf O Hf O O Hf Hf O Hf Hf Hf Hf O O O O O Hf O Hf O O O O O Hf O O O Hf O O O Sr Zr Sr O Sr Sr O O Sr Zr O O O Sr O", "tags": "101011110001111000100001101100000001100111100011101010011100011000010001112212221112122122111221222121121112122221211122121121211122221121211122111111111111111111", "positions_angstrom": [[9.036, 7.918, 12.13], [3.743, 7.962, 6.101], [9.962, 9.816, 9.993], [6.683, 7.696, 7.996], [2.175, 8.897, 14.831], [1.257, 7.824, 9.458], [6.95, 0.875, 11.648], [2.754, 5.668, 9.223], [7.82, 4.75, 7.154], [2.595, 2.684, 7.43], [5.491, 1.182, 6.267], [6.124, 9.646, 16.617], [6.828, 5.515, 15.316], [4.113, 1.466, 10.306], [6.005, 10.352, 10.678], [7.615, 5.301, 8.672], [2.109, 6.927, 8.41], [10.08, 1.79, 8.266], [6.153, 6.66, 10.417], [6.416, 6.373, 8.88], [4.412, 10.348, 8.229], [3.906, 3.559, 7.749], [4.159, 0.345, 6.693], [8.426, 1.088, 11.024], [6.895, 0.388, 13.15], [9.396, 4.462, 6.99], [3.885, 2.612, 12.621], [3.336, 2.613, 15.25], [6.806, 7.455, 6.384], [1.114, 6.364, 7.278], [6.284, 1.548, 8.764], [2.072, 2.208, 8.866], [2.573, 7.153, 5.248], [4.028, 4.717, 8.87], [5.128, 5.672, 8.217], [10.093, 1.169, 12.883], [10.182, 8.336, 9.505], [6.64, 1.864, 7.198], [7.368, 5.939, 6.128], [9.333, 3.723, 13.232], [10.455, 2.57, 13.579], [2.362, 7.307, 15.0], [9.913, 0.331, 11.36], [9.496, 8.738, 6.456], [3.752, 9.564, 5.801], [1.523, 3.654, 6.757], [3.015, 3.353, 13.828], [0.559, 2.303, 9.498], [4.479, 4.075, 10.322], [0.493, 5.216, 5.061], [4.968, 7.279, 12.746], [6.892, 3.44, 6.921], [9.632, 9.416, 12.368], [9.544, 8.254, 8.017], [1.056, 6.641, 5.686], [9.485, 7.353, 10.646], [0.006, 3.698, 9.993], [0.62, 1.251, 10.725], [3.296, 7.754, 7.665], [2.926, 1.389, 6.54], [8.011, 1.134, 6.801], [1.44, 3.147, 13.402], [4.634, 2.71, 11.21], [10.473, 7.84, 5.504], [5.292, 7.533, 5.768], [9.605, 1.288, 6.772], [10.063, 10.273, 6.391], [5.174, 0.589, 9.462], [0.107, 3.94, 6.053], [7.954, 8.522, 5.914], [10.096, 2.412, 5.664], [6.331, 6.819, 12.047], [0.929, 9.993, 19.916], [3.344, 5.933, 19.677], [1.92, 4.087, 22.122], [8.639, 0.586, 23.504], [10.045, 3.839, 19.86], [4.638, 7.592, 21.929], [3.392, 0.588, 23.514], [6.053, 2.338, 22.404], [9.215, 4.698, 16.003], [4.285, 9.869, 17.332], [9.533, 0.49, 19.706], [9.89, 4.09, 21.918], [0.87, 9.498, 15.62], [9.889, 0.589, 21.922], [4.688, 2.341, 23.88], [5.864, 5.909, 20.314], [4.638, 0.592, 21.926], [0.806, 5.838, 22.404], [5.9, 2.625, 20.307], [2.545, 0.836, 17.744], [8.64, 4.803, 18.845], [9.887, 7.589, 21.919], [1.919, 7.59, 22.124], [9.237, 8.988, 19.103], [9.937, 2.341, 23.878], [7.497, 9.339, 23.928], [7.496, 5.834, 23.933], [7.402, 8.908, 17.908], [6.053, 9.338, 22.406], [4.362, 7.85, 17.75], [10.153, 0.832, 17.79], [2.246, 2.338, 23.939], [4.623, 7.683, 19.706], [2.496, 0.765, 19.764], [0.588, 5.607, 20.204], [2.247, 9.339, 23.938], [8.941, 8.887, 16.56], [3.391, 7.588, 23.516], [7.168, 0.588, 22.112], [4.638, 4.096, 21.928], [1.918, 0.588, 22.126], [3.376, 4.892, 13.819], [0.806, 2.338, 22.407], [5.723, 4.068, 18.04], [7.441, 5.018, 17.201], [0.614, 3.858, 18.092], [9.938, 9.334, 23.878], [8.642, 7.585, 23.505], [6.759, 2.056, 18.605], [7.495, 2.336, 23.927], [0.152, 9.134, 17.492], [1.747, 5.67, 18.458], [0.805, 9.337, 22.407], [3.487, 2.623, 17.249], [7.169, 4.088, 22.114], [0.728, 2.134, 20.312], [6.244, 2.398, 11.458], [3.507, 9.643, 15.534], [7.165, 7.586, 22.12], [3.391, 4.088, 23.515], [9.937, 5.836, 23.875], [8.641, 4.085, 23.503], [1.038, 7.384, 17.843], [7.817, 2.767, 17.021], [4.688, 5.839, 23.89], [3.299, 2.755, 19.389], [2.245, 5.839, 23.935], [4.665, 4.27, 19.801], [7.274, 6.891, 17.809], [7.548, 0.28, 18.849], [4.69, 9.341, 23.884], [6.051, 5.836, 22.411], [10.25, 2.117, 15.146], [7.147, 5.478, 12.516], [6.349, 8.62, 19.824], [4.737, 9.735, 13.316], [8.476, 5.344, 14.173], [8.381, 3.873, 10.843], [9.504, 6.914, 13.326], [4.322, 6.161, 15.68], [2.474, 6.766, 12.634], [3.745, 9.688, 19.496], [2.363, 9.184, 13.249], [8.954, 10.305, 14.596], [9.8, 2.785, 16.908], [8.666, 2.347, 19.668], [5.08, 1.399, 17.583], [7.416, 8.05, 12.236], [8.424, 6.885, 20.034], [3.068, 4.637, 17.289]]}, "structure_after_r2SCAN": {"cell_angstrom": [10.5, 10.5, 29.0], "elements": "Si Si O O Si O Si O Si Si O O O O O O Si O O Si O O Si O O O O O Si O O O O Si O O Si Si O O Si O Si Si O O Si Si O O O O O O Si O O O O O O O Si O O Si O Si Si O O Si O O O Hf Hf O Hf Hf O Hf Hf O O O O O O Hf O O O O O O O O O Hf Hf O O O Hf Hf O O O Hf O O O O Hf O Hf O O Hf Hf O Hf Hf Hf Hf O O O O O Hf O Hf O O O O O Hf O O O Hf O O O Sr Zr Sr O Sr Sr O O Sr Zr O O O Sr O", "tags": "101011110001111000100001101100000001100111100011101010011100011000010001112212221112122122111221222121121112122221211122121121211122221121211122111111111111111111", "positions_angstrom": [[9.032, 7.957, 12.101], [3.743, 7.962, 6.101], [10.005, 9.831, 9.968], [6.683, 7.696, 7.996], [2.167, 8.938, 14.708], [1.262, 7.824, 9.455], [6.964, 0.885, 11.602], [2.752, 5.665, 9.217], [7.82, 4.75, 7.154], [2.595, 2.684, 7.43], [5.491, 1.182, 6.267], [6.141, 9.787, 16.478], [6.877, 5.655, 15.201], [4.115, 1.476, 10.296], [6.005, 10.349, 10.659], [7.615, 5.301, 8.672], [2.109, 6.927, 8.41], [10.08, 1.79, 8.266], [6.127, 6.697, 10.402], [6.416, 6.373, 8.88], [4.412, 10.348, 8.229], [3.906, 3.559, 7.749], [4.159, 0.345, 6.693], [8.429, 1.084, 10.953], [6.9, 0.417, 13.106], [9.396, 4.462, 6.99], [3.93, 2.631, 12.606], [3.228, 2.656, 15.168], [6.806, 7.455, 6.384], [1.114, 6.364, 7.278], [6.284, 1.548, 8.764], [2.072, 2.208, 8.866], [2.573, 7.153, 5.248], [4.028, 4.717, 8.87], [5.128, 5.672, 8.217], [10.069, 1.213, 12.828], [10.19, 8.348, 9.493], [6.64, 1.864, 7.198], [7.368, 5.939, 6.128], [9.352, 3.768, 13.129], [10.465, 2.618, 13.49], [2.33, 7.349, 14.906], [9.919, 0.349, 11.325], [9.496, 8.738, 6.456], [3.752, 9.564, 5.801], [1.523, 3.654, 6.757], [2.99, 3.389, 13.737], [0.565, 2.313, 9.492], [4.494, 4.087, 10.313], [0.493, 5.216, 5.061], [4.984, 7.26, 12.764], [6.892, 3.44, 6.921], [9.608, 9.457, 12.336], [9.544, 8.254, 8.017], [1.056, 6.641, 5.686], [9.466, 7.384, 10.618], [0.03, 3.716, 9.978], [0.639, 1.258, 10.707], [3.296, 7.754, 7.665], [2.926, 1.389, 6.54], [8.011, 1.134, 6.801], [1.446, 3.173, 13.232], [4.655, 2.72, 11.189], [10.473, 7.84, 5.504], [5.292, 7.533, 5.768], [9.605, 1.288, 6.772], [10.063, 10.273, 6.391], [5.17, 0.593, 9.455], [0.107, 3.94, 6.053], [7.954, 8.522, 5.914], [10.096, 2.412, 5.664], [6.336, 6.82, 12.031], [0.95, 10.118, 19.781], [3.372, 6.074, 19.563], [1.947, 4.234, 21.952], [8.666, 0.733, 23.334], [10.124, 3.988, 19.692], [4.665, 7.739, 21.759], [3.42, 0.735, 23.344], [6.081, 2.485, 22.234], [9.268, 4.812, 15.891], [4.294, 9.974, 17.183], [9.553, 0.634, 19.554], [9.917, 4.237, 21.748], [0.88, 9.583, 15.483], [9.916, 0.736, 21.752], [4.716, 2.489, 23.71], [5.9, 6.039, 20.152], [4.666, 0.739, 21.756], [0.833, 5.985, 22.234], [5.951, 2.767, 20.141], [2.556, 0.9, 17.63], [8.745, 4.97, 18.67], [9.915, 7.736, 21.749], [1.946, 7.737, 21.954], [9.259, 9.134, 18.98], [9.964, 2.488, 23.708], [7.524, 9.486, 23.758], [7.523, 5.981, 23.763], [7.42, 9.052, 17.781], [6.081, 9.485, 22.236], [4.395, 7.962, 17.597], [10.201, 0.939, 17.641], [2.273, 2.486, 23.769], [4.661, 7.804, 19.551], [2.541, 0.866, 19.653], [0.65, 5.755, 20.04], [2.274, 9.486, 23.768], [8.969, 9.0, 16.463], [3.418, 7.736, 23.346], [7.195, 0.735, 21.942], [4.666, 4.243, 21.758], [1.946, 0.736, 21.956], [3.348, 4.925, 13.748], [0.833, 2.485, 22.238], [5.814, 4.22, 17.919], [7.488, 5.165, 17.077], [0.703, 3.985, 17.927], [9.965, 9.482, 23.708], [8.67, 7.732, 23.335], [6.773, 2.195, 18.417], [7.522, 2.483, 23.757], [0.196, 9.282, 17.373], [1.811, 5.827, 18.311], [0.832, 9.485, 22.237], [3.452, 2.712, 17.144], [7.196, 4.235, 21.944], [0.758, 2.266, 20.155], [6.265, 2.406, 11.408], [3.512, 9.679, 15.4], [7.192, 7.733, 21.95], [3.418, 4.235, 23.345], [9.964, 5.983, 23.705], [8.669, 4.233, 23.333], [1.127, 7.555, 17.732], [7.833, 2.892, 16.832], [4.715, 5.986, 23.72], [3.338, 2.842, 19.28], [2.272, 5.986, 23.765], [4.697, 4.41, 19.628], [7.286, 7.03, 17.689], [7.567, 0.43, 18.705], [4.717, 9.488, 23.714], [6.078, 5.983, 22.241], [10.285, 2.214, 15.065], [7.173, 5.477, 12.432], [6.377, 8.769, 19.69], [4.747, 9.732, 13.213], [8.517, 5.397, 14.078], [8.382, 3.877, 10.788], [9.56, 6.952, 13.261], [4.378, 6.27, 15.51], [2.406, 6.76, 12.561], [3.781, 9.79, 19.359], [2.36, 9.189, 13.121], [8.897, 10.424, 14.549], [9.816, 2.905, 16.813], [8.744, 2.517, 19.382], [5.079, 1.543, 17.412], [7.413, 8.062, 12.23], [8.467, 7.025, 19.883], [3.197, 4.755, 17.23]]}, "run_times": ["melt and quench of 2 cells with the learned potential PET-MAD, 64 runs (162 atoms): 3,407 to 6,170 s each on 4 vCPUs (AMD EPYC).", "r²SCAN relaxation, 128 runs (162 atoms): 111 to 1,262 s each on 16 vCPUs (AMD EPYC, Intel Xeon).", "HSE06 single point, 4 runs (162 atoms): 439 to 702 s each on 16 vCPUs (AMD EPYC)."]}